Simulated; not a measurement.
{"formula": "InTaS2", "space_group": "P6_3/mmc", "property": "band gap", "method": {"name": "HSE06, without phonons or spin–orbit coupling, but for the values that name the coupling", "program": "dft", "known_error": "In our tests HSE06 closed several narrow gaps, of up to 0.3 eV, and an optical one of 0.75 eV. A zero can also be false where the real crystal has a lower symmetry."}, "notes": ["The calculation keeps the crystal's symmetry, so it could miss a gap that needs orbitals or charges to order, or atoms to pair."], "values": {"band_gap_eV": 0.0, "band_gap_with_spin_orbit_eV": 0.0}, "structure": {"cell": {"a": 3.32, "c": 16.821}, "sites": [["In", "2a", 0, 0, 0], ["Ta", "2b", 0, 0, 0.25], ["S", "4f", "1/3", "2/3", 0.1572]], "relaxed_in": "r²SCAN+rVV10", "starting_structure": "a calculated one from the Materials Project"}, "ground_state": {"method": "r²SCAN+rVV10", "program": "dft", "energy_above_hull_meV_per_atom": 41, "band_gap_eV": 0.0, "band_gap_with_spin_orbit_eV": 0.0, "magnetic_order": "none"}, "notes_on_the_results": {"notes": ["When HSE06 is made self-consistent with spin–orbit coupling, there is still no gap.", "The remaining notes are on the crystal's structure and ground state.", "The crystal lies 41 meV per atom above another structure of this formula, one from the Materials Project in space group P-6m2."]}, "run_times": {"this_property": ["HSE06 single point with band energies (8 atoms, 128 k-points, bands at 3 k-points): 48 s on 16 vCPUs (AMD EPYC).", "HSE06 single point (8 atoms, 128 k-points): 22 s on 16 vCPUs (AMD EPYC).", "r²SCAN+SOC single point with band energies (8 atoms, 200 k-points, with a search for the band edges over many further k-points): 8 s on 16 vCPUs (AMD EPYC).", "HSE06+SOC single point with band energies (8 atoms, 128 k-points, bands at 1 k-point): 3.4 min on 16 vCPUs (AMD EPYC).", "r²SCAN single point, 2 runs (8 atoms): 7 s (98 k-points) and 10 s (675 k-points) on 4 vCPUs (AMD EPYC).", "r²SCAN single point with band energies (8 atoms, 432 k-points, bands at 138 k-points): 15 s on 4 vCPUs (AMD EPYC).", "Together these used 77 vCPU-minutes."]}}